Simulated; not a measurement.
{"formula": "Hf4CAs2N", "space_group": "P-3m1", "property": "optical response and colour of a metal", "method": {"name": "r²SCAN", "program": "dft", "known_error": "In our tests on 21 metals, its reflectance near 633 nm missed the measured one by 4 percentage points in the median, but by 19 to 28 in copper, TiN and AuAl₂, and in an earlier test by 38 in VN."}, "notes": ["The spectrum is that of independent particles, without local fields or spin–orbit coupling. The free electrons' damping isn't calculated, but taken as 0.1 eV. The transitions between bands are smeared by 0.1 eV, and their lifetimes, which would smooth peaks and dips, are left out.", "A reflectance is a flat surface's at normal incidence, and the colour is that of its mirror reflection in daylight. They and ε are means over polarisations. The film is free-standing and has that mean ε, and the sunlight is AM1.5G. The sphere is far smaller than the wavelength, and a value for a range is a mean over photon energy.", "The lowest plasmon is taken as the first energy at which ε₁ rises through zero with an ε₂ under 2, or under 5 if that zero is sharp. The strongest peak of energy loss can lie far higher. Over 8 eV ε₁ often grazes zero, so the plasmon can be many eV wide, and another zero could have counted. Its energy hasn't been tested against measurement."], "structure": {"cell": {"a": 3.429, "c": 12.212}, "sites": [["Hf", "2d", "1/3", "2/3", 0.1002], ["Hf", "2d", "1/3", "2/3", 0.4027], ["C", "1a", 0, 0, 0], ["As", "2d", "1/3", "2/3", 0.7464], ["N", "1b", 0, 0, 0.5]], "relaxed_in": "r²SCAN", "starting_structure": "a calculated one from the Open Quantum Materials Database"}, "values": {"unscreened_plasma_energy_of_free_electrons_eV": 3.95, "least_unscreened_plasma_energy_over_polarisations_eV": 2.71, "polarisation_of_plasmon_and_onset": "across c", "lowest_plasmon_eV": 20.39, "interband_onset_eV": null, "reflectance_percent": {"450 nm": 44, "550 nm": 46, "633 nm": 49, "650 nm": 50}, "permittivity_at_633_nm": {"ε1": 2.9, "ε2": 16}, "interband_ε2": {"0.5 eV": 38, "0.75 eV": 19, "1 eV": 19, "1.25 eV": 21, "1.5 eV": 21, "2 eV": 16, "3 eV": 14, "5 eV": 9.3}, "colour_CIELAB": {"L*": 74, "a*": 2, "b*": 3, "C*": 4}, "sunlight_absorbed_by_an_opaque_piece_percent": 48, "daylight_through_a_10_nm_film_percent": 30, "width_of_hyperbolic_range_eV": 0.0, "absorption_of_a_small_sphere_in_water_um2_per_um3": {"400 to 700 nm": 15, "700 to 1350 nm": 5.7}, "mean_interband_ε2_from_800_to_2500_nm": 21}, "ground_state": {"method": "r²SCAN", "program": "dft", "energy_above_hull_meV_per_atom": 95, "magnetic_order": "none"}, "notes_on_the_results": {"notes": ["The free electrons' plasma energy is 3.95 eV (4.4 across c and 2.7 along c). The plasmon is given for light polarised across c, where the crystal conducts best. That polarisation's ε₁ first rises through zero at 1.26 eV, but with an ε₂ of 21 that is too damped to count as a plasmon. The lowest zero that is sharp, or has little loss, is the plasmon at 20.39 eV.", "For light polarised across c, the ε₂ of the transitions between bands is already over 1 at 0.3 eV, the lowest energy that is looked at, so no onset is given. A clear window, in which it stays under 1 just above the plasmon, is looked for only where the plasmon lies under 5 eV.", "At 633 nm, by axis, ε is −0.46 + 15i across c and 9.6 + 20i along c.", "The absorption of a small sphere of it in water has no strong, clear peak between 0.5 and 5 eV, but rises to 48 μm² per μm³ by 5 eV. The sphere's plasmon needs ε₁ near −3.5 and a small ε₂.", "From 3.98 eV to 5.93 eV, ε₁ is negative for one polarisation and positive for another, and that is the widest of several such stretches. But to count as hyperbolic it has to be larger in size than ε₂ in both, and no such range is 0.05 eV wide. Within that stretch it comes nearest at 5.36 eV, where ε is 1.2 + 7.5i across c and −1.3 + 8.2i along c."]}, "run_times": {"this_property": ["r²SCAN single point with independent-particle optics (8 atoms, 676 k-points, 130 bands, k·p interpolation between the k-points): 2.1 min on 4 vCPUs (Intel Xeon)."]}}